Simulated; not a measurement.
{"formula": "AcOBr", "space_group": "P4/nmm", "property": "quasiparticle band gap", "method": {"name": "G₀W₀ from r²SCAN, without phonons or spin–orbit coupling, but for the values that name the coupling", "program": "dft", "known_error": "In our tests on 25 oxides such as SnO₂, CaO and LaAlO₃, G₀W₀ from r²SCAN missed 12 measured band gaps by 0.4 eV on average, either way, and lay 0.3 above 13 edges of absorption."}, "notes": ["For the gap with spin–orbit coupling, each band edge is moved as the coupling moves it in r²SCAN.", "Excitons absorb light below this gap: by some tens of meV in a covalent semiconductor, by up to several tenths of an eV in an oxide, and by 1 to 4 eV where molecular ions or separate groups, such as NO₂⁻ or VO₄³⁻, hold them.", "The DFT code gives the quasiparticle levels, and our own scripts extrapolate them in plane waves and k-points and interpolate them onto a denser mesh of k-points.", "Coordinates of k are in the reciprocal axes of the conventional cell."], "caution": "Some of these results are doubtful; see the notes after them.", "structure": {"origin_choice": 2, "cell": {"a": 4.307, "c": 7.602}, "sites": [["Ac", "2c", 0.25, 0.25, 0.1642], ["O", "2a", 0.75, 0.25, 0], ["Br", "2c", 0.25, 0.25, 0.6363]], "relaxed_in": "r²SCAN", "starting_structure": "a measured one from the Crystallography Open Database"}, "values": {"band_gap_eV": 6.39, "gap_type": "direct, or nearly so", "valence_top_at": "Γ", "conduction_bottom_at": "Γ", "least_direct_gap_eV": 6.39, "numerical_error_eV": 0.09, "quasiparticle_weight_at_valence_top": 0.79, "quasiparticle_weight_at_conduction_bottom": 0.85, "gap_between_the_same_states_in_r²SCAN_eV": 4.73, "gap_between_the_same_states_with_bare_exchange_eV": 12.9, "band_gap_with_spin_orbit_eV": 6.21, "gap_type_with_spin_orbit": "direct", "least_direct_gap_with_spin_orbit_eV": 6.21}, "ground_state": {"method": "r²SCAN", "program": "dft", "energy_above_hull_meV_per_atom": 0, "band_gap_eV": 4.73, "band_gap_with_spin_orbit_eV": 4.56, "magnetic_order": "none"}, "notes_on_the_results": {"notes": ["Other k-points, in another valley or along a flat band, lie so near an edge in energy that whether the gap is direct is too close to tell. Taken at face value, the valence band is 0.04 eV lower at a point near k = (0.19, 0.06, 0.5) than at Γ.", "On 64 k-points, with the screening and the empty bands cut off at 100 eV, G₀W₀'s gap is an unconverged 5.84 eV. Extrapolating the mesh, from 32 and 64 points, changes that by 0.00 eV. Extrapolating the basis, by runs with harder PAW files and cutoffs of up to 260 eV on a coarser mesh, and by a remainder that is fitted to higher cutoffs in small cells, changes it by +0.55 eV. The numerical error is about ±0.09 eV, mostly from the basis."]}, "run_times": {"this_property": ["G₀W₀@r²SCAN quasiparticle energies with their ground state, 6 runs (6 atoms): from 7 s (4 k-points, 354 bands, 100 eV screening cutoff) to 45 s (64 k-points, 354 bands, 100 eV screening cutoff) on 4 vCPUs, summing to 2.4 min.", "r²SCAN single point with band energies (6 atoms, 64 k-points, bands at 8 k-points): 5 s on 4 vCPUs (AMD EPYC).", "r²SCAN+SOC single point with band energies (6 atoms, 64 k-points, with a search for the band edges over many further k-points): 27 s on 16 vCPUs (AMD EPYC).", "Together these used 17 vCPU-minutes."]}}